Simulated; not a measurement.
{"series": "Core levels after adsorption of the metal carbonyls on bare cubic TaN(100), distorted", "what_changes": "the metal", "about": "These values are gathered from the members' own records, and the series may have further members that aren't given here. A pair of members is compared in the methods that have both. The methods disagree on it if two put it in opposite orders, each by more than any stated margin, and it's otherwise too close to tell if one is within that margin. Signs are counted likewise. A percentage is null where the mean size is within the margin. Agreement between methods doesn't show that they're right.", "quantities": [{"quantity": "O 1s binding energy from the Fermi level, in eV", "methods_and_checks": ["Plane-wave PAW DFT in VASP 6.6.1, as the difference of total energies with and without a core hole, corrected on a surface for the hole's periodic images. Each functional takes the same structure, which r²SCAN+rVV10 in our DFT code relaxed, mostly from a learned potential's proposal. Each element's binding energies are tied to one measured line, so the functionals' agreement on their size shows little, and it's their changes between members that test them. The runs have a frozen core, and on our test molecules r²SCAN's 2p shifts of Al, Si, P and S were on average 6 to 7% larger than all-electron PySCF's, by up to 0.6 eV, and some metals' were off by as large a share or more. A small shift whose initial- and final-state parts nearly cancel can be off by a larger one. A member with unlike atoms of an element gives the sort that its note names. Unless the quantity names an element, that atom can be of another element from one member to the next, as the one that binds comes first. Outside metals each face has its own zero, its vacuum level, so a change of binding energy between faces includes that of their potentials, and spectra wouldn't show it as it stands. Members can differ in their site and coverage, and their own records have the known errors."], "members": [{"member": "Mo(CO)6", "note": "Here the slab is probably too thin or too distorted, so Ta's lines may be off by 0.8 eV, which can be most of a shift, and others are less sure.", "r²SCAN": 532.23, "RPBE": 532.16, "PBEsol": 532.3}, {"member": "W(CO)6", "note": "1s of O in W(CO)6, bonded to C, and to Ta of the surface; the mean of 2 at 531.71 and 2 at 532.81 in r²SCAN; its own record has a doubt; its sort is unchecked against measurements. Here the slab is probably too thin or too distorted, so Ta's lines may be off by 0.8 eV, which can be most of a shift, and others are less sure.", "r²SCAN": 532.26, "RPBE": 532.17, "PBEsol": 532.31}], "agreement": {"margin": 0.1, "all methods": {"on_each_member's_sign": {"agree": 2, "disagree": 0}, "on_each_pair's_order": {"agree": 0, "disagree": 0, "too_close_to_tell": 1}}, "RPBE against r²SCAN": {"on_each_member's_sign": {"agree": 2, "disagree": 0}, "on_each_pair's_order": {"agree": 0, "disagree": 0, "too_close_to_tell": 1}, "mean_difference": -0.08, "mean_absolute_difference_as_percent_of_the_mean_size": 0.0, "mean_absolute_difference_in_changes_between_members_as_percent_of_their_mean_size": null}, "PBEsol against r²SCAN": {"on_each_member's_sign": {"agree": 2, "disagree": 0}, "on_each_pair's_order": {"agree": 0, "disagree": 0, "too_close_to_tell": 1}, "mean_difference": 0.06, "mean_absolute_difference_as_percent_of_the_mean_size": 0.0, "mean_absolute_difference_in_changes_between_members_as_percent_of_their_mean_size": null}}}, {"quantity": "C 1s binding energy from the Fermi level, in eV", "methods_and_checks": ["Plane-wave PAW DFT in VASP 6.6.1, as the difference of total energies with and without a core hole, corrected on a surface for the hole's periodic images. Each functional takes the same structure, which r²SCAN+rVV10 in our DFT code relaxed, mostly from a learned potential's proposal. Each element's binding energies are tied to one measured line, so the functionals' agreement on their size shows little, and it's their changes between members that test them. The runs have a frozen core, and on our test molecules r²SCAN's 2p shifts of Al, Si, P and S were on average 6 to 7% larger than all-electron PySCF's, by up to 0.6 eV, and some metals' were off by as large a share or more. A small shift whose initial- and final-state parts nearly cancel can be off by a larger one. A member with unlike atoms of an element gives the sort that its note names. Unless the quantity names an element, that atom can be of another element from one member to the next, as the one that binds comes first. Outside metals each face has its own zero, its vacuum level, so a change of binding energy between faces includes that of their potentials, and spectra wouldn't show it as it stands. Members can differ in their site and coverage, and their own records have the known errors."], "members": [{"member": "Mo(CO)6", "note": "Here the slab is probably too thin or too distorted, so Ta's lines may be off by 0.8 eV, which can be most of a shift, and others are less sure.", "r²SCAN": 284.35, "RPBE": 284.36, "PBEsol": 284.6}, {"member": "W(CO)6", "note": "1s of C in W(CO)6, bonded to O and W, and to 2 Ta of the surface; its own record has a doubt; its sort is unchecked against measurements. Here the slab is probably too thin or too distorted, so Ta's lines may be off by 0.8 eV, which can be most of a shift, and others are less sure.", "r²SCAN": 284.45, "RPBE": 284.45, "PBEsol": 284.68}], "agreement": {"margin": 0.1, "all methods": {"on_each_member's_sign": {"agree": 2, "disagree": 0}, "on_each_pair's_order": {"agree": 0, "disagree": 0, "too_close_to_tell": 1}}, "RPBE against r²SCAN": {"on_each_member's_sign": {"agree": 2, "disagree": 0}, "on_each_pair's_order": {"agree": 0, "disagree": 0, "too_close_to_tell": 1}, "mean_difference": 0.005, "mean_absolute_difference_as_percent_of_the_mean_size": 0.0, "mean_absolute_difference_in_changes_between_members_as_percent_of_their_mean_size": null}, "PBEsol against r²SCAN": {"on_each_member's_sign": {"agree": 2, "disagree": 0}, "on_each_pair's_order": {"agree": 0, "disagree": 0, "too_close_to_tell": 1}, "mean_difference": 0.24, "mean_absolute_difference_as_percent_of_the_mean_size": 0.1, "mean_absolute_difference_in_changes_between_members_as_percent_of_their_mean_size": null}}}, {"quantity": "shift from the substrate's own line, of a surface atom that the species has changed, in eV", "methods_and_checks": ["Plane-wave PAW DFT in VASP 6.6.1, as the difference of total energies with and without a core hole, corrected on a surface for the hole's periodic images. Each functional takes the same structure, which r²SCAN+rVV10 in our DFT code relaxed, mostly from a learned potential's proposal. Each element's binding energies are tied to one measured line, so the functionals' agreement on their size shows little, and it's their changes between members that test them. The runs have a frozen core, and on our test molecules r²SCAN's 2p shifts of Al, Si, P and S were on average 6 to 7% larger than all-electron PySCF's, by up to 0.6 eV, and some metals' were off by as large a share or more. A small shift whose initial- and final-state parts nearly cancel can be off by a larger one. A member with unlike atoms of an element gives the sort that its note names. Unless the quantity names an element, that atom can be of another element from one member to the next, as the one that binds comes first. Outside metals each face has its own zero, its vacuum level, so a change of binding energy between faces includes that of their potentials, and spectra wouldn't show it as it stands. Members can differ in their site and coverage, and their own records have the known errors."], "members": [{"member": "Mo(CO)6", "note": "4f7/2 of surface Ta bonded to 5 N, and to C of the species; its own record has a doubt; its sort is unchecked against measurements. Here the slab is probably too thin or too distorted, so Ta's lines may be off by 0.8 eV, which can be most of a shift, and others are less sure.", "r²SCAN": -0.54, "RPBE": -0.54, "PBEsol": -0.55}, {"member": "W(CO)6", "note": "4f7/2 of surface Ta bonded to 5 N, and to C of the species; its own record has a doubt; its sort is unchecked against measurements. Here the slab is probably too thin or too distorted, so Ta's lines may be off by 0.8 eV, which can be most of a shift, and others are less sure.", "r²SCAN": -0.5, "RPBE": -0.5, "PBEsol": -0.51}], "agreement": {"margin": 0.1, "all methods": {"on_each_member's_sign": {"agree": 2, "disagree": 0}, "on_each_pair's_order": {"agree": 0, "disagree": 0, "too_close_to_tell": 1}}, "RPBE against r²SCAN": {"on_each_member's_sign": {"agree": 2, "disagree": 0}, "on_each_pair's_order": {"agree": 0, "disagree": 0, "too_close_to_tell": 1}, "mean_difference": 0.0, "mean_absolute_difference_as_percent_of_the_mean_size": 0.0, "mean_absolute_difference_in_changes_between_members_as_percent_of_their_mean_size": null}, "PBEsol against r²SCAN": {"on_each_member's_sign": {"agree": 2, "disagree": 0}, "on_each_pair's_order": {"agree": 0, "disagree": 0, "too_close_to_tell": 1}, "mean_difference": -0.01, "mean_absolute_difference_as_percent_of_the_mean_size": 1.9, "mean_absolute_difference_in_changes_between_members_as_percent_of_their_mean_size": null}}}]}